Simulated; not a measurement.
{"formula": "Cs3Ac3PuO8", "space_group": "R-3m", "property": "Bader charges", "method": {"name": "r²SCAN+U (U = 1 eV on Pu), with Bader's analysis of the density", "program": "our DFT code", "known_error": "In our tests on over 100 crystals, our DFT code's and VASP's mean charges of an element differed by 0.01 e in the median, and by about 0.3 e at most, in perchlorates, where our DFT code's match a calculation with all the electrons."}, "notes": ["Sites are numbered by element in the order of the structure's list, and are given only where an element's atoms differ by 0.05 e or more.", "A Bader charge is not an oxidation state: in a salt it's usually smaller, and in an alloy it also counts how the atoms share the space.", "Our own script averages the atoms' charges, and gives any maximum of the density on a bond between two like atoms of a non-metal or metalloid to those atoms.", "The values leave out spin–orbit coupling.", "The remaining notes are on the crystal's structure and ground state.", "r²SCAN+U can choose the wrong magnetic order, or give one to a crystal that really has none."], "caution": "The crystal's structure or ground state is in some doubt; see the notes after the results.", "structure": {"cell": {"a": 7.625, "c": 20.914}, "sites": [["Cs", "9d", 0.5, 0, 0.5], ["Ac", "9e", 0.5, 0, 0], ["Pu", "3a", 0, 0, 0], ["O", "6c", 0, 0, 0.2758], ["O", "18h", 0.1514, 0.8486, 0.0527]], "relaxed_in": "r²SCAN+U (U = 1 eV on Pu)", "starting_structure": "a calculated one from the Alexandria database"}, "values": {"mean_charges_e": {"Cs": 0.81, "Ac": 2.2, "Pu": 2.37, "O": -1.42}, "charges_of_unlike_sites_e": {"O1": -1.48, "O2": -1.41}, "mean_basin_volumes_Å3": {"Cs": 34.6, "Ac": 23.6, "Pu": 17.1, "O": 17.9}}, "ground_state": {"method": "r²SCAN+U", "program": "our DFT code", "energy_above_hull_meV_per_atom": 29, "magnetic_order": "ferromagnetic", "kind_of_order_is_decided_in_this_method": false}, "notes_on_the_results": {"notes": ["The basins leave out 5% of the cell, where the density is under 0.001 electrons per bohr³.", "The remaining notes are on the crystal's structure and ground state.", "The ground state's moments on plutonium are the spins alone, without the orbital moments that spin–orbit coupling brings. The real moments on plutonium, and their order, may be quite different, or they may vanish.", "The magnetic order is undecided, since the lowest states are too close to rank with confidence. The spins lie 7.6 Å or more apart and hardly couple, so they would be paramagnetic at all but the lowest temperatures.", "The gap depends on the order: in r²SCAN+U and on the same k-points, another state, with opposed spins and no net moment, has a gap that is 0.05 eV wider."]}, "run_times": {"this_property": ["Our DFT code, r²SCAN+U single point with Bader charges (15 atoms, 128 k-points, spin-polarised): 36 s on 16 vCPUs (Intel Xeon)."]}}